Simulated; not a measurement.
{"formula": "Cd7ZnTe8", "space_group": "F-43m", "property": "Pockels effect", "method": {"name": "r²SCAN perturbation theory for χ⁽²⁾, the Raman tensors and the Born charges, and r²SCAN+rVV10 finite displacements for the vibrations at Γ, in a clamped cell at 0 K and at low optical frequency", "program": "The DFT code, with our own scripts for combining those by Veithen, Gonze and Ghosez's formula", "known_error": "In our tests on three crystals whose gaps in r²SCAN are under 1.5 eV, CdSe's r was 0.9 times the measured one, GaAs's 1.4 times, and CuCl's had the wrong sign."}, "notes": ["r is in Voigt's notation, with x, y and z along a, b and c. Symmetry gives the entries that aren't listed, and all change sign in the inverted crystal.", "Each largest value is over all polarisations of the light and directions of the field. The field's sense, which isn't given, is the one that makes r positive, and its parts' signs follow that.", "A field E changes the refractive index n by −n³rE/2.", "A direction in square brackets is a lattice vector's.", "The values leave out spin–orbit coupling.", "The remaining notes are on the crystal's structure and ground state.", "Without spin–orbit coupling, a narrow gap in r²SCAN+rVV10 of a compound of Sb, Te, Hg or Tl can be too wide as well as too narrow.", "With spin–orbit coupling a gap in r²SCAN+rVV10 is usually too narrow, so it needn't be nearer the real one than the gap without."], "caution": "The crystal's structure or ground state is in some doubt; see the notes after the results.", "structure": {"cell": {"a": 12.924}, "sites": [["Cd", "4a", 0, 0, 0], ["Cd", "24g", 0.0015, 0.25, 0.25], ["Zn", "4b", 0.5, 0.5, 0.5], ["Te", "16e", 0.3804, 0.3804, 0.3804], ["Te", "16e", 0.8749, 0.8749, 0.8749]], "relaxed_in": "r²SCAN+rVV10", "starting_structure": "an ordered model of a disordered alloy, made by putting other elements into a structure from the Materials Project or the Crystallography Open Database and relaxing it with the learned potential PET-OMat"}, "values": {"largest_r_pm_per_V": 6.12, "largest_n3r_pm_per_V": 127, "largest_n3r_over_the_permittivity_along_the_field_pm_per_V": 12.1, "of_the_largest_r": {"light_polarised": "along [111]", "field": "along [111]", "electrons_part_pm_per_V": 5.41, "ions_part_pm_per_V": 0.71, "clamped_permittivity_along_the_field": 10.5, "vibrations_that_give_most": [{"frequency_cm-1": 142, "part_pm_per_V": 0.39, "kinetic_energy": "52% on Te and 48% on Cd"}, {"frequency_cm-1": 158, "part_pm_per_V": 0.1, "kinetic_energy": "68% on Zn and 31% on Te"}, {"frequency_cm-1": 149, "part_pm_per_V": 0.09, "kinetic_energy": "56% on Te and 44% on Cd"}]}, "r_pm_per_V": {"r41": 5.3}, "electrons_parts_pm_per_V": {"r41": 4.69}, "ions_parts_pm_per_V": {"r41": 0.62}, "refractive_index": 2.749}, "ground_state": {"method": "r²SCAN+rVV10", "program": "dft", "energy_above_hull_meV_per_atom": 7, "magnetic_order": "none"}, "notes_on_the_results": {"notes": ["The electrons' response keeps r²SCAN's own gap, which is about 1.2 eV on its k-mesh, though a mesh can miss the band edges. The cell is clamped, as above its acoustic resonances, so the part that a piezoelectric strain adds is left out.", "The product n³r is largest for about the same light and field as r.", "The ratio of n³r to the clamped permittivity along the field is largest for about the same light and field as r.", "The remaining notes are on the crystal's structure and ground state.", "The ground state's band edges weren't searched for again with spin–orbit coupling, so its gap with that may be too wide."]}, "run_times": {"this_property": ["r²SCAN DFPT Raman tensors and χ⁽²⁾ with their ground state (16 atoms, 3×3×3 k-mesh, 6×6×6 k-mesh for the density and further k-points of its own for the field's response): 14 min on 16 vCPUs (AMD EPYC).", "r²SCAN+rVV10 finite-difference Γ-point phonons with their ground state (16 atoms, 4×4×4 k-mesh): 83 s on 16 vCPUs (AMD EPYC).", "r²SCAN DFPT permittivity and Born charges with their ground state (16 atoms, 4×4×4 k-mesh, further k-points of its own for the field's response): 60 s on 16 vCPUs (AMD EPYC).", "Together these used 4.4 vCPU-hours."]}}